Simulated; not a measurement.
{"formula": "Co2N", "space_group": "Pbcn", "property": "relaxed structure and formation energy", "method": {"name": "r²SCAN", "program": "dft", "known_error": "On magnetic metals in our tests, it missed measured formation enthalpies by 0.08 eV per atom and volumes by 2% on average. Its competing phases and elements may have used any of our builds. Put on one zero, their energies agreed within 0.13 meV per atom in nine of ten, but about one magnetic run in fifty ended in another state."}, "notes": ["A learned potential took the relaxation's first steps, and DFT finished it. No distortion of lower symmetry was looked for, except any that an order of spins or orbitals brings, so the crystal may be unstable against one.", "The hull is built from a list of measured and predicted phases of these elements, in the same method. Most of those were relaxed by a learned potential and then loosely by DFT, which in a few left the potential's cell as it was.", "In our tests the cohesive energies of 22 transition metals missed by 0.4 eV per atom on average, and a compound carries its elements' errors in proportion.", "The states at the Fermi level are averaged over about 0.1 eV.", "r²SCAN can give a metal moments that are too large, or that the real one lacks, and can choose the wrong order.", "r²SCAN puts the magnetic metals Cr, Fe and Co too low in energy beside many of their compounds, so this crystal's energy above the hull may be too high."], "values": {"formation_energy_eV_per_atom": 0.199, "energy_above_hull_meV_per_atom": 204, "cohesive_energy_eV_per_atom": 4.55, "band_gap_eV": 0.0, "states_at_fermi_level_per_eV_per_atom": 0.75, "unenhanced_sommerfeld_coefficient_mJ_per_K2_per_mol_of_atoms": 1.77, "density_g_per_cm3": 7.98, "volume_Å3_per_atom": 9.15, "magnetic_order": "antiferromagnetic", "kind_of_order_is_decided_in_this_method": true, "net_moment_μB_per_formula_unit": 0.0, "dimensions_of_bonding": 3, "is_polar": false, "nearest_neighbours_Å": {"Co–N": 1.87}, "neighbours": {"Co": "3 N (1 at 1.87, 1 at 1.91 and 1 at 1.92 Å) and 12 Co at 2.55 to 2.81 Å", "N": "6 Co (2 at 1.87, 2 at 1.91 and 2 at 1.92 Å) [NCo₆ octahedron, angles 83 to 96°]"}, "lowest_mixture_of_other_formulas": [{"formula": "Co", "share_of_atoms": 0.667}, {"formula": "N2", "space_group": "Pa-3", "share_of_atoms": 0.333, "formation_energy_eV_per_atom": -0.016, "structure_is_from": "the Materials Project"}], "energy_above_that_mixture_meV_per_atom": 204}, "measured": ["Measured on Co2N (Pnnm): density 7.66 g/cm³ (X-ray density).", "Measured on Co2N (Pnnm): volume 9.52 Å³/atom (diffraction)."], "structure": {"cell": {"a": 4.224, "b": 5.346, "c": 4.86}, "sites": [["Co", "8d", 0.2449, 0.1173, 0.0815], ["N", "4c", 0, 0.8589, 0.25]], "relaxed_in": "r²SCAN", "before_relaxation": {"source": "a guess, made by putting other elements into another crystal's structure, and relaxing or resizing it with learned potentials", "space_group": "Pbcn", "cell": {"a": 4.238, "b": 5.274, "c": 4.761}, "sites": [["Co", "8d", 0.2456, 0.1192, 0.0822], ["N", "4c", 0, 0.8613, 0.25]]}}, "notes_on_the_results": {"notes": ["Through its 3 N, Co shares an edge with 1 Co, and corners with 13 Co (Co–N–Co 87 to 177°).", "The formation energy is relative to ferromagnetic fcc Co (lower in r²SCAN than its usual form) and N₂ molecules.", "Another structure of this formula, a measured one (COD 1528414) in space group Pnnm, lies 7 meV per atom below the crystal. That structure has a formation energy of 0.192 eV per atom and 9.2 Å³ per atom, and is listed with 6 atoms in its primitive cell. On its own mesh of k-points, that structure's gap is zero in r²SCAN (a full calculation may find another magnetic order, and a gap that differs by about 1 eV).", "The relaxed crystal is itself among the listed phases, one built by analogy with a form of Fe₂N."]}, "run_times": {"relaxation_and_ground_state": ["The learned potential PET-OMat, first guess at the structure, which DFT may not use (12 atoms): 8 s on 4 vCPUs (Intel Xeon).", "r²SCAN single point, 6 runs (12 atoms): from 11 s (420 k-points, light settings) to 76 s (360 k-points, spin-polarised, light settings) on 4 vCPUs (Intel Xeon), summing to 3.5 min.", "r²SCAN single point, 45 runs (12 atoms, spin-polarised): from 6 s to 1.9 min (both of those: 420 k-points, light settings) on 16 vCPUs, summing to 20 min.", "r²SCAN relaxation, 7 runs (12 atoms, spin-polarised): from 17 s (300 k-points, 8 steps) to 67 s (360 k-points, 9 steps) on 16 vCPUs, summing to 3.2 min.", "r²SCAN single point with band energies (12 atoms, 800 k-points, bands at 525 k-points, spin-polarised): 24 s on 16 vCPUs (AMD EPYC).", "Together these used 6.5 vCPU-hours."]}}